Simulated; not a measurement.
{"formula": "Ac2Fe2Ge2C", "space_group": "C2/m", "property": "Bader charges", "method": {"name": "r²SCAN, with Bader's analysis of the density", "program": "our DFT code", "known_error": "In our tests on over 100 crystals, our DFT code's and VASP's mean charges of an element differed by 0.01 e in the median, and by about 0.3 e at most, in perchlorates, where our DFT code's match a calculation with all the electrons."}, "notes": ["A Bader charge is not an oxidation state: in a salt it's usually smaller, and in an alloy it also counts how the atoms share the space.", "Our own script averages the atoms' charges, and gives any maximum of the density on a bond between two like atoms of a non-metal or metalloid to those atoms.", "Electrons between the atoms, as in an electride, count as an atom's unless the density has a maximum there.", "The values leave out spin–orbit coupling.", "The remaining notes are on the crystal's structure and ground state.", "r²SCAN puts the magnetic metals Cr, Fe and Co too low in energy beside many of their compounds, so one that has been made can seem unstable, most of all where that element is among its competing phases.", "r²SCAN can give a metal moments that are too large, or that the real one lacks, and can choose the wrong order."], "caution": "The crystal's structure or ground state is in some doubt; see the notes after the results.", "structure": {"cell": {"a": 11.694, "b": 4.233, "c": 7.466, "beta": 127.91}, "sites": [["Ac", "4i", 0.4467, 0, 0.7025], ["Fe", "4i", 0.1834, 0, 0.0834], ["Ge", "4i", 0.191, 0, 0.7569], ["C", "2a", 0, 0, 0]], "relaxed_in": "r²SCAN", "starting_structure": "a calculated one from the Alexandria database"}, "values": {"mean_charges_e": {"Ac": 1.7, "Fe": 0.19, "Ge": -1.12, "C": -1.54}, "mean_basin_volumes_Å3": {"Ac": 25.4, "Fe": 14.3, "Ge": 25.8, "C": 14.8}}, "ground_state": {"method": "r²SCAN", "program": "our DFT code", "energy_above_hull_meV_per_atom": 34, "magnetic_order": "antiferromagnetic"}, "notes_on_the_results": {"notes": ["The remaining notes are on the crystal's structure and ground state.", "In its magnetic order, a distortion strains the crystal by up to 0.5% and shifts atoms by up to 0.04 Å, which is averaged out in the structure that is given."]}, "run_times": {"this_property": ["Our DFT code, r²SCAN single point with Bader charges (14 atoms, 384 k-points, spin-polarised): 2.6 min on 16 vCPUs (Intel Xeon)."]}}